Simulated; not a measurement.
{"formula": "BiNiO(AsO4)", "space_group": "P-1", "property": "effective masses", "method": {"name": "r²SCAN+U without spin–orbit coupling or phonons, as the bare bands' conductivity masses, averaged over each edge's carriers at 300 K", "program": "The DFT code and BoltzTraP2 26.3.1"}, "notes": ["A carrier's mass is the harmonic mean over directions.", "The distance to the next band is the least at one k-point, among the states within 0.1 eV of the edge.", "Spin–orbit coupling on its heavy atoms can change the masses markedly.", "The moments are held in their order, which a real crystal may have lost at 300 K. Another order, even of nearly the same energy, can halve or double a heavy mass.", "These masses can depend strongly on the U, and with the same U two codes differed by a quarter in one of our tests. Real carriers in such a crystal may hop as small polarons, which are left out.", "The remaining notes are on the crystal's structure and ground state.", "In our tests on oxides of divalent Mn or Ni, the gap in r²SCAN with a U was mostly too narrow, by up to 1.8 eV.", "With spin–orbit coupling a gap in r²SCAN+U is usually too narrow, so it needn't be nearer the real one than the gap without.", "r²SCAN+U can choose the wrong magnetic order, or give one to a crystal that really has none."], "caution": "Some of these results are doubtful; see the notes after them.", "structure": {"cell": {"a": 5.249, "b": 6.73, "c": 6.842, "alpha": 111.31, "beta": 107.18, "gamma": 95.77}, "sites": [["Bi", "2i", 0.0948, 0.2656, 0.0345], ["Ni", "2i", 0.3323, 0.8647, 0.7379], ["As", "2i", 0.3419, 0.3127, 0.6109], ["O", "2i", 0.0826, 0.2754, 0.3745], ["O", "2i", 0.2326, 0.1515, 0.7255], ["O", "2i", 0.2691, -0.0013, 0.0475], ["O", "2i", 0.3675, 0.7383, 0.4299], ["O", "2i", 0.4159, 0.5817, 0.7967]], "relaxed_in": "r²SCAN+U (U = 2.4 eV on Ni)", "starting_structure": "a measured one from the Crystallography Open Database"}, "values": {"electron_mass_mₑ": 1.4, "electron_masses_by_direction_mₑ": {"at 13° from c": 0.91, "at 9° from a": 1.5, "at 11° from the normal to the ac plane": 2.8}, "electron_density_of_states_mass_mₑ": 1.8, "effective_density_of_conduction_states_at_300_K_per_cm3": 6e+19, "distance_to_the_next_conduction_band_of_its_spin_eV": 0.15, "hole_mass_mₑ": 4.2, "hole_masses_by_direction_mₑ": {"at 2° from b": 2.0, "at 10° from a": 6.4, "at 9° from the normal to the ab plane": 15}, "hole_density_of_states_mass_mₑ": 6.7, "effective_density_of_valence_states_at_300_K_per_cm3": 4.4e+20, "distance_to_the_next_valence_band_of_its_spin_eV": 0.05}, "ground_state": {"method": "r²SCAN+U", "program": "dft", "energy_above_hull_meV_per_atom": 0, "magnetic_order": "antiferromagnetic"}, "notes_on_the_results": {"notes": ["The magnetic cell is twice as large as the crystal's primitive cell. That folds the bands, so the next band can be the same one, brought from another wavevector.", "The remaining notes are on the crystal's structure and ground state.", "The ground state's band edges weren't searched for again with spin–orbit coupling, so its gap with that may be too wide."], "on_the_method": {"known_error": "We have no test on magnets or on bands as narrow as its holes', whose masses depend strongly on the functional and the U, and whose real carriers often hop as small polarons."}}, "run_times": {"this_property": ["r²SCAN+U single point with band energies, 6 runs (32 atoms, 105 k-points, spin-polarised): from 2.6 min (bands at 1 k-point) to 5.4 min (bands at 290 k-points) on 16 vCPUs, summing to 22 min.", "BoltzTraP2, band interpolation and Boltzmann transport (32 atoms, 16 bands, 592 irreducible k-points): 8 s on 4 vCPUs (Intel Xeon).", "Together these used 5.8 vCPU-hours."]}}